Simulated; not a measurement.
{"formula": "LaYCuZn", "space_group": "P4mm", "property": "a calculation that gave no result", "of": {"calculation": "the spins' linear response", "settings": {"transition": "Curie", "functional": "r2SCAN"}}, "method": {"name": "the spins' linear response, for the crystal as relaxed in r²SCAN", "program": "dft"}, "caution": "The crystal's structure or ground state is in some doubt; see the notes after the results.", "structure": {"cell": {"a": 3.58, "c": 7.312}, "sites": [["La", "1a", 0, 0, 0], ["Y", "1a", 0, 0, 0.4842], ["Cu", "1b", 0.5, 0.5, 0.2765], ["Zn", "1b", 0.5, 0.5, 0.7177]], "relaxed_in": "r²SCAN", "starting_structure": "a calculated one from the Alexandria database"}, "ground_state": {"method": "r²SCAN", "program": "dft", "energy_above_hull_meV_per_atom": 33, "magnetic_order": "ferromagnetic", "kind_of_order_is_decided_in_this_method": false}, "notes_on_the_results": {"notes": ["The calculation in r²SCAN gave no ordering temperature. In this calculation the moments die, so there is nothing to couple.", "The remaining notes are on the crystal's structure and ground state.", "The magnetic order is undecided, since the lowest states are too close to rank with confidence. DFT often gives a metal weak moments that the real one lacks, so this one's may not be real."]}, "run_times": {"this_calculation": ["r²SCAN single point (4 atoms, 192 k-points, spin-polarised, light settings): 12 s on 4 vCPUs (Intel Xeon)."]}}